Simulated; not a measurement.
{"guest": "Ge", "face": "NiAl(110)", "about": "Ge in place of Al, from the face inwards. That bears on whether it gathers at the face of a growing film of NiAl, or is buried in it. The face was cut from the crystal with a = 2.88 Å, with Al and Ni outermost.", "method": "Plane-wave PAW DFT in VASP 6.6.1, with its usual datasets at 450 eV. rev-vdW-DF2 made the structures, from the proposals of the learned potential PET-MAD. RPBE, BEEF-vdW and r²SCAN+rVV10 are single points on those, with all lengths scaled to each one's own lattice. The face is an ideal one, in a small cell with no other defect, and energies are electronic unless they say otherwise. The slab is Al36Ni36, 10.3 Å thick with its lowest 24 atoms held, in a cell of 0.70 nm² by 23.7 Å. Its k-mesh is 3×3 for structures and 4×4 shifted for energies, which are extrapolated from a Gaussian smearing of 0.2 eV, and have a dipole correction. The slab's runs have no spin, and each state was tested for a magnet from one start in rev-vdW-DF2. Against rev-vdW-DF2's, lengths are +1.3% in RPBE, +0.7% in BEEF-vdW, -0.7% in r²SCAN+rVV10. The guest is counted from solid Ge, and the atom that it replaces from solid Al, which needn't be in equilibrium with this compound.", "search": "One Al atom was replaced in each of 3 of its planes. At each site, PET-MAD relaxed 32 starts up to 1.5 Å off the site, and DFT the lowest one or two that stayed within 2.4 Å of it and left the other atoms on theirs. Any structure in which whole planes of the film had slid was set aside, even if lower, since these values are for the unfaulted film. The guest may be lower between the atoms, on top of the face, or where a neighbour has filled the site, none of which is sought here, and nor is any barrier.", "known_errors": ["Our check against measurements, mostly quoted ones, had only lone atoms in pure metals, with no halogen and only two on a lattice site. It added the interstitials' zero-point energies. For the deepest H's energy against the enthalpy of solution in the bulk, in 14 cases (H), rev-vdW-DF2 was off by a mean 0.11 eV (24% of their mean size), and by 21% in the changes between them, which met our mark. The first figure is 42% in RPBE, 52% in BEEF-vdW and 23% in r²SCAN+rVV10. For the face's state against the deepest, beside the enthalpy of segregation, in 15 cases (C, S, Si and H), rev-vdW-DF2 was off by a mean 0.29 eV (23% of their mean size), and by 56% in the changes between them, which missed our mark. The first figure is 25% in RPBE, 25% in BEEF-vdW and 30% in r²SCAN+rVV10. Those on a lattice site were off by 0.70 eV (50%) and 0.75 eV (79%), against measurements that we had marked beforehand as weak.", "In random samples, the differences between a case's states and tops moved by a mean 0.01 eV (1% of their mean size) and at most 0.10 eV, in 174 cases, with two more k-points each way in rev-vdW-DF2. Lone atoms' formation energies then moved by a mean 0.01 eV (1% of their mean size) and at most 0.14 eV, in 171 cases. The Bader charges' grid wasn't tested.", "Our DFT code, a second code with its own datasets, differed on the energies between states and tops by a mean 0.02 eV (1% of their mean size) and at most 0.14 eV, in 122 cases, and in r²SCAN+rVV10 by a mean 0.02 eV (1% of their mean size) and at most 0.15 eV, in 122 cases. It didn't repeat the formation energies.", "On lattice sites, a larger slab moved those differences in rev-vdW-DF2 by a mean 0.11 eV (13% of their mean size) and at most 0.53 eV, in 18 cases, and the formation energies by a mean 0.09 eV (5% of their mean size) and at most 0.59 eV, in 20 cases.", "Between the atoms, a larger slab moved those differences in rev-vdW-DF2 by a mean 0.08 eV (4% of their mean size) and at most 0.37 eV, in 9 cases, and the formation energies by a mean 0.05 eV (4% of their mean size) and at most 0.20 eV, in 9 cases.", "With three times the starts, on the same potential, 1 of 119 states and 1 of 15 tops were new or over 0.05 eV lower."], "sites": [{"site_under_the_outermost_atoms_Å": 0.0, "the_guest_lies": "in the site", "formation_energy_eV": {"rev-vdW-DF2": 0.25, "RPBE": 0.22, "BEEF-vdW": 0.23, "r²SCAN+rVV10": 0.26, "range": "0.04 eV, 17% of their mean size", "signs": "agree"}, "energy_over_that_at_4.2_Å_eV": {"rev-vdW-DF2": -0.82, "RPBE": -0.87, "BEEF-vdW": -0.9, "r²SCAN+rVV10": -0.84, "range": "0.08 eV, 9% of their mean size", "signs": "agree"}, "in_rev-vdW-DF2": {"move_off_the_site_Å": 0.12, "height_over_the_clean_face's_outermost_atoms_Å": 0.12, "nearest_neighbours_Å": {"Ni": [2.47, 2.47, 2.48, 2.48, 2.66, 2.66], "Al": [2.9, 2.9]}, "bader_charge_e": -0.06, "largest_move_of_a_film_atom_Å": 0.05, "it_and_its_neighbours_Å": "Ge 0.00 0.00 0.12; Ni 2.36 -0.65 -0.19; Ni -2.36 0.65 -0.19; Ni 1.43 2.00 -0.19; Ni -1.43 -2.00 -0.19; Ni -0.47 1.33 -2.13; Ni 0.47 -1.33 -2.13; Al -0.97 2.73 -0.03; Al 0.97 -2.73 -0.03"}}, {"site_under_the_outermost_atoms_Å": 2.1, "the_guest_lies": "in the site", "formation_energy_eV": {"rev-vdW-DF2": 0.93, "RPBE": 0.97, "BEEF-vdW": 1.0, "r²SCAN+rVV10": 0.96, "range": "0.07 eV, 7% of their mean size", "signs": "agree"}, "energy_over_that_at_4.2_Å_eV": {"rev-vdW-DF2": -0.15, "RPBE": -0.12, "BEEF-vdW": -0.13, "r²SCAN+rVV10": -0.14, "range": "0.03 eV, 22% of their mean size", "signs": "agree"}, "in_rev-vdW-DF2": {"move_off_the_site_Å": 0.0, "height_over_the_clean_face's_outermost_atoms_Å": -2.13, "nearest_neighbours_Å": {"Ni": [2.38, 2.38, 2.47, 2.47, 2.47, 2.47, 2.47, 2.47]}, "bader_charge_e": 0.0, "largest_move_of_a_film_atom_Å": 0.07, "it_and_its_neighbours_Å": "Ge 0.00 0.00 -2.13; Ni -0.47 1.35 -0.22; Ni 0.47 -1.35 -0.22; Ni 0.48 -1.34 -4.15; Ni -0.48 1.34 -4.15; Ni -2.38 0.67 -2.14; Ni 2.38 -0.67 -2.14; Ni 1.43 2.02 -2.14; Ni -1.43 -2.02 -2.14"}}, {"site_under_the_outermost_atoms_Å": 4.2, "the_guest_lies": "in the site", "formation_energy_eV": {"rev-vdW-DF2": 1.08, "RPBE": 1.09, "BEEF-vdW": 1.13, "r²SCAN+rVV10": 1.1, "range": "0.05 eV, 5% of their mean size", "signs": "agree"}, "in_rev-vdW-DF2": {"move_off_the_site_Å": 0.01, "height_over_the_clean_face's_outermost_atoms_Å": -4.17, "nearest_neighbours_Å": {"Ni": [2.46, 2.46, 2.47, 2.47, 2.48, 2.48, 2.48, 2.48], "Al": [2.9, 2.9, 2.9, 2.9, 2.93, 2.93]}, "bader_charge_e": -0.06, "largest_move_of_a_film_atom_Å": 0.04, "it_and_its_neighbours_Å": "Ge 0.00 0.00 -4.17; Ni -0.47 1.34 -2.17; Ni 0.47 -1.34 -2.17; Ni 0.48 -1.34 -6.19; Ni -0.48 1.34 -6.19; Ni 1.43 2.02 -4.16; Ni -1.43 -2.02 -4.16; Ni 2.38 -0.67 -4.16; Ni -2.38 0.67 -4.16; Al -1.94 -0.69 -6.22; Al 1.94 0.69 -6.22; Al -0.97 2.74 -4.17; Al 0.97 -2.74 -4.17; Al 1.94 0.69 -2.10; Al -1.94 -0.69 -2.10"}}], "run_times": ["rev-vdW-DF2 single points on a crystal at several volumes in VASP, 3 runs (1 to 2 atoms): 364 to 756 s each on 16 vCPUs (AMD EPYC).", "RPBE single points on a crystal at several volumes in VASP, 3 runs (1 to 2 atoms): 19 to 40 s each on 16 vCPUs (AMD EPYC).", "BEEF-vdW single points on a crystal at several volumes in VASP, 3 runs (1 to 2 atoms): 347 to 414 s each on 16 vCPUs (AMD EPYC).", "r²SCAN+rVV10 single points on a crystal at several volumes in VASP, 3 runs (1 to 2 atoms): 86 to 207 s each on 16 vCPUs (AMD EPYC).", "a search with the learned potential PET-MAD, 4 runs (72 atoms): 40 to 75 s each on 16 vCPUs (AMD EPYC).", "rev-vdW-DF2 relaxation of a slab in VASP, with the learned potential PET-MAD choosing the steps, 5 runs (72 atoms): 536 to 1,303 s each on 16 vCPUs (AMD EPYC).", "rev-vdW-DF2 single point on a slab in VASP, with Bader's charges by critic2, 4 runs (72 atoms): 453 to 651 s each on 16 vCPUs (AMD EPYC, Intel Xeon).", "RPBE, BEEF-vdW and r²SCAN+rVV10 single points on a slab in VASP, 4 runs (72 atoms): 2,386 to 4,001 s each on 16 vCPUs (AMD EPYC).", "rev-vdW-DF2 test for spin in VASP, 4 runs (72 atoms): 1,270 to 4,201 s each on 16 vCPUs (AMD EPYC, Intel Xeon)."]}